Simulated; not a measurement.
{"material": "amorphous Hf₂Si₂O₅N₂", "defect": "Os in place of Hf", "method": "These results are calculated by density functional theory, in the hybrid HSE06 unless a key names another functional. The film is modelled by 6 periodic cells, with no surface, which were chosen from 12 for a low energy, a wide gap and few dangling bonds. First the learned potential PET-MAD-S 1.6 quenched them from the melt at about 70 K/ps, with springs to keep hot anions from pairing. r²SCAN then aged each by keeping whichever of over 100 local disturbances lowered it, and r²SCAN+rVV10 relaxed it to zero stress. Plain r²SCAN then relaxed its atoms once more. Each site is a random Hf atom of a cell. The film only relaxes about the defect, and isn't melted or annealed with it, so an impurity that was there during growth may be bonded otherwise. Our plane-wave PAW DFT code relaxed each charge at fixed volume and spin, first in r²SCAN (500 eV) from distorted starts and from the neighbouring charges' structures, and then in HSE06 (450 eV) from the best of those, at Γ. Spin–orbit coupling and zero-point motion are left out. Charged cells have Kumagai and Oba's correction, and vertical levels that of Gake et al., both in our own code, with the film's dielectric constants from perturbation theory in r²SCAN, at Γ in one to three of its cells.", "known_error": "In our tests, mostly on vacancies, H and main-group guests in oxides and nitrides, a site's thermodynamic level in HSE06 moved by 0.05 eV in VASP at the same structures (root mean square), by 0.2 in a cell four times as large, and by 0.2 with 60% more starts, which moved a mean of six sites by 0.1. Most hardly moved, and a few by 1 eV or more. Those starts moved HSE06's vertical levels by 0.4 eV, and formation energies in both HSE06 and r²SCAN by 0.2, apart from two sites in Si₃N₄. Where we compared them, HSE06's gaps of such cells lay from about 1.5 eV under measured ones (SiO₂ and AlN) to about 1 over (Nb₂O₅), so whether a level near an edge is in a real film's gap isn't settled.", "check_against_measurements": "We found no measured level of an identified defect in an amorphous nitride. In HSE06, eleven vertical levels in amorphous oxides were 0.9 eV from measured absorption, photoemission and detrapping energies (root mean square), which misses our bar of 0.6, though an absorption also has the attraction that these leave out. The error in a change was 1.2 eV, against 2.1 for predicting none. HSE06's thermodynamic levels in two silicate glasses failed against redox potentials in melts: under 80% of pairs were in order, and changes were worse than predicting none. A melt compensates each charge and these cells don't, and the errors follow the defect's charge, by about 1 eV for each unit.", "definitions": "A level is the Fermi level at which two relaxed charges are equal in energy, whatever barrier lies between them. A vertical level keeps the atoms of its first charge, and has no attraction between electron and hole. Each method's edges are its own highest filled and lowest empty levels of the same cell with nothing added. They can be tail states, and they and the film's own traps can lie on the miscoordinated atoms that a fast quench leaves. U is the level at which a charge gains an electron less that at which it loses one. It is given only at sites where every carrier is on or beside the defect, and the spin on the Os changes in both steps with no bond between anions made or broken, so its mean needn't be the difference of the mean levels. A carrier counts as spread if under about half of it lies in a sphere of 15 atoms' volume. So small a cell can't hold a shallow, hydrogen-like state. A state with no unpaired electron is spin-restricted. Each method has its own state of each charge, which is the lowest that it found, except that one with a spread carrier has to be 0.7 eV lower to count, and one with a carrier trapped elsewhere 0.5 eV. Charges that weren't tried can be lower, as the film itself can trap further carriers. A bond is any contact within 0.45 Å of the covalent radii's sum that no third atom bridges at over 80°. Formation energies have the Fermi level at the method's own valence edge, and exchange atoms with hcp Os and hcp Hf. They leave out what the glass itself gained, where undoing the defect shows a gain. If the Os held all the change, its formal valence would be the charge plus 4. An atom's spin or share is that in its Voronoi cell.", "charges_tried": ["+2", "+1", "0", "−1", "−2"], "site": "4 of 6", "place_angstrom": [1.3, 1.28, 0.93], "bonds_of_the_Hf_that_was_there_in_r2scan": "O at 1.96, O at 2.00, O at 2.05, N at 2.22, O at 2.26, N at 2.27 Å", "the_host_cells_atoms_by_number_of_bonds_in_r2scan": {"Hf": {"5": 7, "6": 10, "7": 2, "9": 1}, "N": {"3": 12, "4": 8}, "O": {"2": 21, "3": 29}, "Si": {"4": 19, "5": 1}}, "structure_before_relaxing_made_from_the_r2scan_host": {"lattice_angstrom": [[10.876, -0.064, -0.208], [-0.064, 11.077, -0.252], [-0.207, -0.256, 11.695]], "positions_angstrom": {"Hf1": [4.78, 10.76, 4.33], "Hf2": [4.6, 4.97, 7.13], "Hf3": [8.33, 6.34, 6.22], "Hf4": [5.16, 3.08, 9.85], "Hf5": [0.09, 10.51, 6.63], "Hf6": [8.18, 7.62, 2.85], "Hf7": [7.34, 10.61, 2.22], "Hf8": [6.65, -0.38, 10.93], "Hf9": [2.22, 3.99, 10.44], "Hf10": [4.92, 8.63, 1.07], "Hf11": [3.78, 6.69, 9.64], "Hf12": [10.32, 2.46, 8.62], "Hf13": [0.69, 7.73, 10.58], "Hf14": [10.52, 0.1, 3.29], "Hf15": [7.01, 2.77, 0.82], "Hf16": [1.5, 6.82, 6.31], "Hf17": [8.03, 11.08, 7.68], "Hf18": [4.77, 5.28, 1.6], "Hf19": [4.99, 7.99, 6.64], "N20": [1.23, 8.74, 6.93], "N21": [5.94, 4.15, 11.49], "N22": [5.22, 6.91, -0.14], "N23": [10.38, 5.94, 6.03], "N24": [1.42, 2.44, 9.31], "N25": [2.34, 0.2, 10.92], "N26": [2.92, 3.88, 3.04], "N27": [2.6, 6.42, 4.58], "N28": [2.5, 8.68, 9.62], "N29": [9.64, 3.83, 10.02], "N30": [3.97, 4.68, 9.17], "N31": [8.99, 10.16, 6.06], "N32": [3.35, 6.75, 7.4], "N33": [7.63, 6.15, 10.36], "N34": [4.21, 8.77, 4.86], "N35": [0.73, 7.76, 0.91], "N36": [2.93, 9.2, 0.6], "N37": [7.1, 5.98, 1.68], "N38": [9.95, 5.52, 0.33], "N39": [0.99, 3.45, 0.55], "O40": [4.41, 1.54, 3.95], "O41": [8.0, 5.79, 4.16], "O42": [3.06, 1.56, 1.74], "O43": [8.05, 7.36, 7.91], "O44": [10.43, 0.84, 11.08], "O45": [8.97, 2.98, 0.71], "O46": [1.92, 6.05, 10.22], "O47": [5.91, 6.26, 6.28], "O48": [10.16, 6.56, 9.58], "O49": [6.83, 10.48, 4.31], "O50": [2.95, 5.06, 0.72], "O51": [0.26, 1.72, 2.59], "O52": [1.83, -0.13, 8.32], "O53": [3.73, 4.13, 5.65], "O54": [3.91, 1.2, 8.81], "O55": [4.19, 7.27, 2.45], "O56": [6.6, 0.81, 1.16], "O57": [8.64, 1.17, 3.49], "O58": [5.48, 5.11, 3.51], "O59": [5.2, 10.19, 2.43], "O60": [0.64, 0.15, 5.17], "O61": [4.99, 0.52, 6.43], "O62": [2.11, 8.69, 3.16], "O63": [3.95, 9.69, 7.68], "O64": [9.67, 3.47, 4.57], "O65": [7.55, 3.47, 2.97], "O66": [4.72, 9.78, 11.01], "O67": [9.97, 7.06, 2.67], "O68": [0.77, 10.41, 1.72], "O69": [10.16, 0.51, 8.09], "O70": [6.14, -0.03, 8.81], "O71": [5.58, 7.3, 8.75], "O72": [7.81, 8.03, 4.84], "O73": [7.32, 2.53, 5.41], "O74": [7.0, 8.71, 1.55], "O75": [5.14, 3.16, 1.84], "O76": [10.6, 3.35, 6.96], "O77": [6.58, 9.43, 6.66], "O78": [10.43, 9.32, 10.37], "O79": [1.26, 4.31, 5.27], "O80": [3.6, 2.69, 10.92], "O81": [8.03, 4.54, 6.93], "O82": [9.02, 9.62, 2.91], "O83": [6.49, 1.7, 10.66], "O84": [7.12, 8.82, 10.09], "O85": [5.87, 3.34, 7.69], "O86": [8.47, -0.17, 9.84], "O87": [0.91, 5.44, 2.44], "O88": [8.6, 10.68, 0.28], "O89": [8.11, 2.01, 7.83], "Si90": [10.18, 3.81, 0.02], "Si91": [-0.07, 6.49, 1.67], "Si92": [9.51, 10.56, 10.77], "Si93": [2.67, 4.69, 4.55], "Si94": [1.86, 4.35, 1.74], "Si95": [8.36, 2.63, 4.15], "Si96": [4.78, 0.11, 7.95], "Si97": [7.03, 5.05, 3.13], "Si98": [7.62, 9.53, 5.4], "Si99": [3.04, 9.82, 10.88], "Si100": [2.33, 9.36, 8.07], "Si101": [9.25, 5.5, 10.38], "Si102": [1.62, 9.0, 1.64], "Si103": [3.32, 7.76, 3.81], "Si104": [7.16, 7.45, 9.27], "Si105": [10.62, 4.28, 5.64], "Si106": [7.31, 3.11, 6.94], "Si107": [6.72, 6.01, -0.08], "Si108": [2.34, 1.04, 9.47], "Si109": [3.94, 2.45, 2.72], "Os110": [1.3, 1.28, 0.93]}}, "gap_in_hse06_ev": 4.31, "gap_in_r2scan_ev": 3.32, "levels": [{"charges": "+2/+1", "above_valence_edge_in_hse06_ev": 0.69, "below_conduction_edge_in_hse06_ev": 3.62, "above_valence_edge_in_r2scan_ev": 0.33}, {"charges": "+1/0", "above_valence_edge_in_hse06_ev": 1.9, "below_conduction_edge_in_hse06_ev": 2.41, "above_valence_edge_in_r2scan_ev": 1.36}, {"charges": "0/−1", "above_valence_edge_in_hse06_ev": 2.96, "below_conduction_edge_in_hse06_ev": 1.35, "above_valence_edge_in_r2scan_ev": 2.28}, {"charges": "−1/−2", "above_valence_edge_in_hse06_ev": 3.48, "below_conduction_edge_in_hse06_ev": 0.83, "above_valence_edge_in_r2scan_ev": 2.82}], "vertical_levels": [{"from_charge": "+2", "to_charge": "+1", "above_valence_edge_in_hse06_ev": 1.54, "below_conduction_edge_in_hse06_ev": 2.77}, {"from_charge": "+1", "to_charge": "+2", "above_valence_edge_in_hse06_ev": -0.19, "below_conduction_edge_in_hse06_ev": 4.51, "notes_on_hse06": ["Here it lies within the valence band."]}, {"from_charge": "+1", "to_charge": "0", "above_valence_edge_in_hse06_ev": 2.75, "below_conduction_edge_in_hse06_ev": 1.56}, {"from_charge": "0", "to_charge": "+1", "above_valence_edge_in_hse06_ev": 0.93, "below_conduction_edge_in_hse06_ev": 3.38}, {"from_charge": "0", "to_charge": "−1", "above_valence_edge_in_hse06_ev": 3.94, "below_conduction_edge_in_hse06_ev": 0.37}, {"from_charge": "−1", "to_charge": "0", "above_valence_edge_in_hse06_ev": 1.17, "below_conduction_edge_in_hse06_ev": 3.14}, {"from_charge": "−1", "to_charge": "−2", "above_valence_edge_in_hse06_ev": 4.41, "below_conduction_edge_in_hse06_ev": -0.1, "notes_on_hse06": ["Here it lies within the conduction band."]}, {"from_charge": "−2", "to_charge": "−1", "above_valence_edge_in_hse06_ev": 2.58, "below_conduction_edge_in_hse06_ev": 1.73}], "u_by_charge_in_hse06_ev": {"+1": 1.21, "0": 1.06, "−1": 0.51}, "states_in_hse06": [{"charge": "+2", "unpaired_electrons": 2, "carriers": "on or beside the defect", "lowest_of_the_charges_tried_at_fermi_levels": "below 0.69 eV", "formation_energy_in_r2scan_ev": 6.79, "correction_included_in_hse06_ev": 0.4, "bonds_of_the_added_Os": "O at 1.83, O at 1.85, O at 1.86, N at 2.01, N at 2.04, O at 2.22 Å", "atoms_with_most_spin": [{"atom": "Os110", "spin": 1.35}, {"atom": "O42", "spin": 0.22, "from_the_added_atom_angstrom": 1.9, "bonds": "Si at 1.64, Os at 1.86 Å"}, {"atom": "O51", "spin": 0.12, "from_the_added_atom_angstrom": 1.8, "bonds": "Os at 1.83, Hf at 2.04 Å"}, {"atom": "O44", "spin": 0.11, "from_the_added_atom_angstrom": 1.9, "bonds": "Si at 1.64, Os at 1.85 Å"}], "other_minima": [{"uncorrected_energy_over_this_in_hse06_ev": 0.3, "unpaired_electrons": 4}, {"uncorrected_energy_over_this_in_hse06_ev": 0.37, "unpaired_electrons": 0}], "unpaired_electrons_tried_in_either_method": [0, 2, 4], "starts": {"HSE06": 3, "r²SCAN": 17}, "largest_force_ev_per_angstrom": 0.029, "relaxed_positions_of_atoms_that_moved_over_0.15_angstrom": {"Hf9": [2.21, 4.08, 10.31], "Hf12": [10.29, 2.55, 8.5], "N25": [2.22, 0.31, 11.13], "N39": [0.99, 3.29, 0.54], "O42": [2.9, 1.59, 1.81], "O44": [10.44, 0.75, 11.38], "O50": [2.96, 4.94, 0.61], "O51": [0.36, 1.71, 2.45], "O52": [1.87, -0.03, 8.51], "O79": [1.2, 4.22, 5.04], "O80": [3.45, 2.5, 10.68], "O86": [8.5, -0.03, 9.96], "Si100": [2.34, 9.49, 8.16], "Si108": [2.46, 1.28, 9.63]}}, {"charge": "+1", "unpaired_electrons": 3, "carriers": "on or beside the defect", "lowest_of_the_charges_tried_at_fermi_levels": "above 0.69 eV and below 1.90 eV", "formation_energy_in_r2scan_ev": 7.12, "correction_included_in_hse06_ev": 0.07, "bonds_of_the_added_Os": "O at 1.88, O at 1.89, O at 1.91, N at 2.04, N at 2.12, O at 2.24 Å", "atoms_with_most_spin": [{"atom": "Os110", "spin": 2.04}, {"atom": "O42", "spin": 0.24, "from_the_added_atom_angstrom": 1.9, "bonds": "Si at 1.61, Os at 1.88 Å"}, {"atom": "O51", "spin": 0.22, "from_the_added_atom_angstrom": 1.9, "bonds": "Os at 1.89, Hf at 1.97 Å"}, {"atom": "O44", "spin": 0.16, "from_the_added_atom_angstrom": 1.9, "bonds": "Si at 1.62, Os at 1.91 Å"}], "other_minima": [{"uncorrected_energy_over_this_in_hse06_ev": 0.24, "unpaired_electrons": 1}], "unpaired_electrons_tried_in_either_method": [1, 3], "starts": {"HSE06": 2, "r²SCAN": 13}, "largest_force_ev_per_angstrom": 0.033, "relaxed_positions_of_atoms_that_moved_over_0.15_angstrom": {"O44": [10.43, 0.78, 11.3]}}, {"charge": "0", "unpaired_electrons": 2, "carriers": "on or beside the defect", "lowest_of_the_charges_tried_at_fermi_levels": "above 1.90 eV and below 2.96 eV", "formation_energy_in_r2scan_ev": 8.48, "bonds_of_the_added_Os": "O at 1.90, O at 1.96, O at 2.03, N at 2.05, N at 2.12, O at 2.38 Å", "atoms_with_most_spin": [{"atom": "Os110", "spin": 1.47}, {"atom": "O51", "spin": 0.2, "from_the_added_atom_angstrom": 1.9, "bonds": "Os at 1.90, Hf at 1.95 Å"}], "other_minima": [{"uncorrected_energy_over_this_in_hse06_ev": 0.3, "unpaired_electrons": 0}, {"uncorrected_energy_over_this_in_hse06_ev": 0.53, "unpaired_electrons": 4}], "unpaired_electrons_tried_in_either_method": [0, 2, 4], "starts": {"HSE06": 3, "r²SCAN": 18}, "largest_force_ev_per_angstrom": 0.034, "relaxed_positions_of_atoms_that_moved_over_0.15_angstrom": {"O42": [2.94, 1.34, 1.91], "O44": [10.41, 1.0, 11.03], "O51": [0.23, 1.73, 2.38]}}, {"charge": "−1", "unpaired_electrons": 1, "carriers": "on or beside the defect", "lowest_of_the_charges_tried_at_fermi_levels": "above 2.96 eV and below 3.48 eV", "formation_energy_in_r2scan_ev": 10.76, "correction_included_in_hse06_ev": 0.17, "bonds_of_the_added_Os": "O at 1.92, N at 2.05, O at 2.05, N at 2.08, O at 2.08 Å", "atoms_with_most_spin": [{"atom": "Os110", "spin": 0.77}], "other_minima": [{"uncorrected_energy_over_this_in_hse06_ev": 0.1, "unpaired_electrons": 1}, {"uncorrected_energy_over_this_in_hse06_ev": 0.8, "unpaired_electrons": 3}], "unpaired_electrons_tried_in_either_method": [1, 3, 5], "starts": {"HSE06": 3, "r²SCAN": 20}, "largest_force_ev_per_angstrom": 0.028, "relaxed_positions_of_atoms_that_moved_over_0.15_angstrom": {"Hf5": [0.09, 10.66, 6.45], "Hf7": [7.5, 10.56, 2.28], "Hf8": [6.48, -0.38, 10.81], "Hf13": [0.69, 7.8, 10.72], "Hf14": [10.69, 0.55, 2.8], "Hf17": [8.16, 11.0, 7.86], "Hf18": [4.65, 5.13, 1.58], "N20": [1.26, 8.85, 6.79], "N24": [1.48, 2.55, 9.22], "N26": [2.9, 3.7, 3.09], "N29": [9.5, 3.92, 9.89], "N31": [9.02, 10.11, 6.21], "N35": [0.77, 7.65, 1.03], "N39": [0.87, 3.49, 0.28], "O42": [3.02, 1.29, 1.8], "O44": [10.55, 1.13, 10.89], "O48": [10.12, 6.71, 9.69], "O50": [2.84, 4.79, 0.85], "O51": [0.66, 2.37, 2.42], "O56": [6.85, 0.64, 1.01], "O60": [0.35, 0.37, 4.95], "O62": [2.25, 8.59, 3.22], "O67": [9.95, 6.89, 2.7], "O68": [0.87, 10.3, 2.02], "O75": [5.09, 2.96, 1.82], "O78": [10.54, 9.48, 10.59], "O82": [8.99, 9.52, 3.03], "O86": [8.49, -0.07, 10.17], "O87": [0.8, 5.17, 2.46], "O88": [9.34, 11.06, 0.83], "Si90": [10.06, 3.8, -0.13], "Si91": [-0.05, 6.34, 1.71], "Si92": [9.72, 10.81, 10.99], "Si94": [1.61, 3.89, 1.86], "Si103": [3.43, 7.63, 3.82], "Si109": [3.88, 2.29, 2.72], "Os110": [1.48, 1.57, 0.68]}}, {"charge": "−2", "unpaired_electrons": 0, "carriers": "on or beside the defect", "lowest_of_the_charges_tried_at_fermi_levels": "above 3.48 eV", "formation_energy_in_r2scan_ev": 13.58, "correction_included_in_hse06_ev": 0.63, "bonds_of_the_added_Os": "O at 1.96, N at 2.06, N at 2.11, O at 2.17, O at 2.17 Å", "other_minima": [{"uncorrected_energy_over_this_in_hse06_ev": 0.64, "unpaired_electrons": 2, "carriers": "some trapped elsewhere in the film"}, {"uncorrected_energy_over_this_in_hse06_ev": 0.99, "unpaired_electrons": 4, "carriers": "some trapped elsewhere in the film"}], "unpaired_electrons_tried_in_either_method": [0, 2, 4], "starts": {"HSE06": 3, "r²SCAN": 24}, "largest_force_ev_per_angstrom": 0.018, "relaxed_positions_of_atoms_that_moved_over_0.15_angstrom": {"Hf5": [0.1, 10.69, 6.38], "Hf7": [7.5, 10.56, 2.28], "Hf8": [6.5, -0.38, 10.8], "Hf13": [0.68, 7.83, 10.71], "Hf14": [10.75, 0.66, 2.66], "Hf17": [8.17, 11.0, 7.83], "Hf18": [4.64, 5.11, 1.61], "N20": [1.26, 8.87, 6.77], "N24": [1.5, 2.57, 9.19], "N29": [9.48, 3.95, 9.88], "N39": [0.84, 3.56, 0.26], "O42": [3.02, 1.28, 1.86], "O44": [10.55, 1.19, 10.73], "O45": [8.89, 2.97, 0.58], "O48": [10.1, 6.74, 9.7], "O50": [2.85, 4.8, 0.83], "O51": [0.67, 2.52, 2.48], "O56": [6.86, 0.63, 0.99], "O57": [8.71, 1.27, 3.36], "O60": [0.34, 0.41, 4.89], "O62": [2.25, 8.58, 3.2], "O67": [9.94, 6.9, 2.69], "O68": [0.86, 10.29, 2.04], "O75": [5.1, 2.96, 1.82], "O78": [10.57, 9.53, 10.56], "O82": [8.95, 9.48, 3.01], "O86": [8.51, -0.07, 10.13], "O87": [0.84, 5.23, 2.43], "O88": [9.37, 11.12, 0.78], "Si90": [10.04, 3.84, -0.14], "Si92": [9.77, 10.88, 10.94], "Si94": [1.61, 3.9, 1.85], "Si103": [3.43, 7.64, 3.82], "Si109": [3.88, 2.3, 2.73], "Os110": [1.51, 1.65, 0.67]}}]}